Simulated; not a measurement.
{"series": "Responses to fields and strains: Al0.75Sc0.25N with n Ga on cation sites, in a cell of 48 formula units, as a film at +2% strain", "what_changes": "the number n", "about": "These values are gathered from the members' own records, and the series may have further members that aren't given here. A pair of members is compared in the methods that have both. The methods disagree on it if two put it in opposite orders, each by more than any stated margin, and it's otherwise too close to tell if one is within that margin. Signs are counted likewise. A percentage is null where the mean size is within the margin. Agreement between methods doesn't show that they're right.", "quantities": [{"quantity": "the wurtzite phase's static permittivity along c", "methods_and_checks": ["DFT, for one domain at 0 K, from structures that the learned potential PET-MAD proposed. Each functional has its own relaxations. Against measurements, the static permittivity of stress-free cells in r²SCAN+rVV10 had errors of −35 to +15% (9 values) in AlN and its alloys."], "members": [{"member": "n = 0 (Al36Sc12N48)", "r²SCAN+rVV10": 13.39, "r²SCAN": 13.36, "PBEsol": 14.54, "LDA": 14.35}, {"member": "n = 4 (Al32Sc12Ga4N48)", "r²SCAN+rVV10": 13.32, "r²SCAN": 13.31, "PBEsol": 14.39, "LDA": 14.16}, {"member": "n = 8 (Al28Sc12Ga8N48)", "r²SCAN+rVV10": 13.28, "r²SCAN": 13.28, "PBEsol": 14.27, "LDA": 14.01}], "agreement": {"margin": 0.05, "all methods": {"on_each_member's_sign": {"agree": 3, "disagree": 0}, "on_each_pair's_order": {"agree": 1, "disagree": 0, "too_close_to_tell": 2}}, "r²SCAN against r²SCAN+rVV10": {"on_each_member's_sign": {"agree": 3, "disagree": 0}, "on_each_pair's_order": {"agree": 1, "disagree": 0, "too_close_to_tell": 2}, "mean_difference": -0.0133, "mean_absolute_difference_as_percent_of_the_mean_size": 0.1, "mean_absolute_difference_in_changes_between_members_as_percent_of_their_mean_size": 27.3}, "PBEsol against r²SCAN+rVV10": {"on_each_member's_sign": {"agree": 3, "disagree": 0}, "on_each_pair's_order": {"agree": 2, "disagree": 0, "too_close_to_tell": 1}, "mean_difference": 1.07, "mean_absolute_difference_as_percent_of_the_mean_size": 8.0, "mean_absolute_difference_in_changes_between_members_as_percent_of_their_mean_size": 145.5}, "LDA against r²SCAN+rVV10": {"on_each_member's_sign": {"agree": 3, "disagree": 0}, "on_each_pair's_order": {"agree": 2, "disagree": 0, "too_close_to_tell": 1}, "mean_difference": 0.843, "mean_absolute_difference_as_percent_of_the_mean_size": 6.3, "mean_absolute_difference_in_changes_between_members_as_percent_of_their_mean_size": 209.1}}}, {"quantity": "the wurtzite phase's e33, in C/m²", "methods_and_checks": ["DFT, for one domain at 0 K, from structures that the learned potential PET-MAD proposed. Each functional has its own relaxations. Against measurements, the constants e of stress-free cells in r²SCAN+rVV10 had errors of −13 to +24% (14 values) in AlN and its alloys."], "members": [{"member": "n = 0 (Al36Sc12N48)", "r²SCAN+rVV10": 2.88, "r²SCAN": 2.79, "PBEsol": 3.1, "LDA": 3.25}, {"member": "n = 4 (Al32Sc12Ga4N48)", "r²SCAN+rVV10": 2.73, "r²SCAN": 2.64, "PBEsol": 2.91, "LDA": 3.05}, {"member": "n = 8 (Al28Sc12Ga8N48)", "r²SCAN+rVV10": 2.6, "r²SCAN": 2.52, "PBEsol": 2.75, "LDA": 2.88}], "agreement": {"margin": 0.015, "all methods": {"on_each_member's_sign": {"agree": 3, "disagree": 0}, "on_each_pair's_order": {"agree": 3, "disagree": 0}}, "r²SCAN against r²SCAN+rVV10": {"on_each_member's_sign": {"agree": 3, "disagree": 0}, "on_each_pair's_order": {"agree": 3, "disagree": 0}, "mean_difference": -0.0867, "mean_absolute_difference_as_percent_of_the_mean_size": 3.2, "mean_absolute_difference_in_changes_between_members_as_percent_of_their_mean_size": 3.6}, "PBEsol against r²SCAN+rVV10": {"on_each_member's_sign": {"agree": 3, "disagree": 0}, "on_each_pair's_order": {"agree": 3, "disagree": 0}, "mean_difference": 0.183, "mean_absolute_difference_as_percent_of_the_mean_size": 6.7, "mean_absolute_difference_in_changes_between_members_as_percent_of_their_mean_size": 25.0}, "LDA against r²SCAN+rVV10": {"on_each_member's_sign": {"agree": 3, "disagree": 0}, "on_each_pair's_order": {"agree": 3, "disagree": 0}, "mean_difference": 0.323, "mean_absolute_difference_as_percent_of_the_mean_size": 11.8, "mean_absolute_difference_in_changes_between_members_as_percent_of_their_mean_size": 32.1}}}, {"quantity": "the wurtzite phase's d33 with its plane clamped, in pm/V", "methods_and_checks": ["DFT, for one domain at 0 K, from structures that the learned potential PET-MAD proposed. Each functional has its own relaxations. Against measurements, the constants d of stress-free cells in r²SCAN+rVV10 had errors of −22 to +28% (9 values) in AlN and its alloys."], "members": [{"member": "n = 0 (Al36Sc12N48)", "r²SCAN+rVV10": 14.42, "r²SCAN": 13.79, "PBEsol": 17.95, "LDA": 18.39}, {"member": "n = 4 (Al32Sc12Ga4N48)", "r²SCAN+rVV10": 13.14, "r²SCAN": 12.59, "PBEsol": 15.9, "LDA": 16.22}, {"member": "n = 8 (Al28Sc12Ga8N48)", "r²SCAN+rVV10": 12.11, "r²SCAN": 11.62, "PBEsol": 14.3, "LDA": 14.52}], "agreement": {"margin": 0.05, "all methods": {"on_each_member's_sign": {"agree": 3, "disagree": 0}, "on_each_pair's_order": {"agree": 3, "disagree": 0}}, "r²SCAN against r²SCAN+rVV10": {"on_each_member's_sign": {"agree": 3, "disagree": 0}, "on_each_pair's_order": {"agree": 3, "disagree": 0}, "mean_difference": -0.557, "mean_absolute_difference_as_percent_of_the_mean_size": 4.2, "mean_absolute_difference_in_changes_between_members_as_percent_of_their_mean_size": 6.1}, "PBEsol against r²SCAN+rVV10": {"on_each_member's_sign": {"agree": 3, "disagree": 0}, "on_each_pair's_order": {"agree": 3, "disagree": 0}, "mean_difference": 2.83, "mean_absolute_difference_as_percent_of_the_mean_size": 21.4, "mean_absolute_difference_in_changes_between_members_as_percent_of_their_mean_size": 58.0}, "LDA against r²SCAN+rVV10": {"on_each_member's_sign": {"agree": 3, "disagree": 0}, "on_each_pair's_order": {"agree": 3, "disagree": 0}, "mean_difference": 3.15, "mean_absolute_difference_as_percent_of_the_mean_size": 23.8, "mean_absolute_difference_in_changes_between_members_as_percent_of_their_mean_size": 67.5}}}, {"quantity": "the wurtzite phase's thickness coupling kt², in %", "methods_and_checks": ["DFT, for one domain at 0 K, from structures that the learned potential PET-MAD proposed. Each functional has its own relaxations. Against measurements, the coupling of stress-free cells in r²SCAN+rVV10 had errors of −4 to +94% (7 values) in AlN and its alloys."], "members": [{"member": "n = 0 (Al36Sc12N48)", "r²SCAN+rVV10": 25.9, "r²SCAN": 24.5, "PBEsol": 30.2, "LDA": 32.0}, {"member": "n = 4 (Al32Sc12Ga4N48)", "r²SCAN+rVV10": 23.3, "r²SCAN": 22.0, "PBEsol": 26.7, "LDA": 28.3}, {"member": "n = 8 (Al28Sc12Ga8N48)", "r²SCAN+rVV10": 21.1, "r²SCAN": 19.9, "PBEsol": 23.7, "LDA": 25.2}], "agreement": {"margin": 0.15, "all methods": {"on_each_member's_sign": {"agree": 3, "disagree": 0}, "on_each_pair's_order": {"agree": 3, "disagree": 0}}, "r²SCAN against r²SCAN+rVV10": {"on_each_member's_sign": {"agree": 3, "disagree": 0}, "on_each_pair's_order": {"agree": 3, "disagree": 0}, "mean_difference": -1.3, "mean_absolute_difference_as_percent_of_the_mean_size": 5.5, "mean_absolute_difference_in_changes_between_members_as_percent_of_their_mean_size": 4.2}, "PBEsol against r²SCAN+rVV10": {"on_each_member's_sign": {"agree": 3, "disagree": 0}, "on_each_pair's_order": {"agree": 3, "disagree": 0}, "mean_difference": 3.43, "mean_absolute_difference_as_percent_of_the_mean_size": 14.7, "mean_absolute_difference_in_changes_between_members_as_percent_of_their_mean_size": 35.4}, "LDA against r²SCAN+rVV10": {"on_each_member's_sign": {"agree": 3, "disagree": 0}, "on_each_pair's_order": {"agree": 3, "disagree": 0}, "mean_difference": 5.07, "mean_absolute_difference_as_percent_of_the_mean_size": 21.6, "mean_absolute_difference_in_changes_between_members_as_percent_of_their_mean_size": 41.7}}}, {"quantity": "the wurtzite phase's C33, in GPa", "methods_and_checks": ["DFT, for one domain at 0 K, from structures that the learned potential PET-MAD proposed. Each functional has its own relaxations. Against measurements, the stiffness of stress-free cells in r²SCAN+rVV10 had errors of −16 to +14% (19 values) in AlN and its alloys."], "members": [{"member": "n = 0 (Al36Sc12N48)", "r²SCAN+rVV10": 200.0, "r²SCAN": 202.0, "PBEsol": 173.0, "LDA": 177.0}, {"member": "n = 4 (Al32Sc12Ga4N48)", "r²SCAN+rVV10": 208.0, "r²SCAN": 210.0, "PBEsol": 183.0, "LDA": 188.0}, {"member": "n = 8 (Al28Sc12Ga8N48)", "r²SCAN+rVV10": 215.0, "r²SCAN": 217.0, "PBEsol": 192.0, "LDA": 198.0}], "agreement": {"margin": 1.5, "all methods": {"on_each_member's_sign": {"agree": 3, "disagree": 0}, "on_each_pair's_order": {"agree": 3, "disagree": 0}}, "r²SCAN against r²SCAN+rVV10": {"on_each_member's_sign": {"agree": 3, "disagree": 0}, "on_each_pair's_order": {"agree": 3, "disagree": 0}, "mean_difference": 2.0, "mean_absolute_difference_as_percent_of_the_mean_size": 1.0, "mean_absolute_difference_in_changes_between_members_as_percent_of_their_mean_size": 0.0}, "PBEsol against r²SCAN+rVV10": {"on_each_member's_sign": {"agree": 3, "disagree": 0}, "on_each_pair's_order": {"agree": 3, "disagree": 0}, "mean_difference": -25.0, "mean_absolute_difference_as_percent_of_the_mean_size": 12.0, "mean_absolute_difference_in_changes_between_members_as_percent_of_their_mean_size": 26.7}, "LDA against r²SCAN+rVV10": {"on_each_member's_sign": {"agree": 3, "disagree": 0}, "on_each_pair's_order": {"agree": 3, "disagree": 0}, "mean_difference": -20.0, "mean_absolute_difference_as_percent_of_the_mean_size": 9.6, "mean_absolute_difference_in_changes_between_members_as_percent_of_their_mean_size": 40.0}}}]}